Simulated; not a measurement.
{"formula": "Rb3Tl4Cl8", "space_group": "C2/m", "property": "Bader charges", "method": {"name": "r²SCAN+rVV10, with Bader's analysis of the density", "program": "our DFT code", "known_error": "In our tests on over 100 crystals, our DFT code's and VASP's mean charges of an element differed by 0.01 e in the median, and by about 0.3 e at most, in perchlorates, where our DFT code's match a calculation with all the electrons."}, "notes": ["Sites are numbered by element in the order of the structure's list, and are given only where an element's atoms differ by 0.05 e or more.", "A Bader charge is not an oxidation state: in a salt it's usually smaller, and in an alloy it also counts how the atoms share the space.", "Our own script averages the atoms' charges, and gives any maximum of the density on a bond between two like atoms of a non-metal or metalloid to those atoms.", "The values leave out spin–orbit coupling.", "The remaining notes are on the crystal's structure and ground state.", "r²SCAN+rVV10 can choose the wrong magnetic order, or give one to a crystal that really has none."], "caution": "The crystal's structure or ground state is in some doubt; see the notes after the results.", "structure": {"cell": {"a": 12.821, "b": 12.836, "c": 9.004, "beta": 134.54}, "sites": [["Rb", "2a", 0, 0, 0], ["Rb", "4f", 0.25, 0.25, 0.5], ["Tl", "2b", 0, 0.5, 0], ["Tl", "2d", 0, 0.5, 0.5], ["Tl", "4e", 0.25, 0.25, 0], ["Cl", "4g", 0, 0.2515, 0], ["Cl", "4h", 0, 0.2771, 0.5], ["Cl", "4i", 0.2776, 0, 0.0525], ["Cl", "4i", 0.2802, 0, 0.5038]], "relaxed_in": "r²SCAN+rVV10", "starting_structure": "a calculated one from the Alexandria database"}, "values": {"mean_charges_e": {"Rb": 0.86, "Tl": 0.81, "Cl": -0.72}, "charges_of_unlike_sites_e": {"Tl1": 0.74, "Tl2": 1.02, "Tl3": 0.74, "Cl1": -0.78, "Cl2": -0.71, "Cl3": -0.69, "Cl4": -0.72}, "mean_basin_volumes_Å3": {"Rb": 27.8, "Tl": 30.9, "Cl": 34.7}}, "ground_state": {"method": "r²SCAN+rVV10", "program": "our DFT code", "energy_above_hull_meV_per_atom": 79, "magnetic_order": "antiferromagnetic"}, "notes_on_the_results": {"notes": ["The basins leave out 8% of the cell, where the density is under 0.001 electrons per bohr³.", "The remaining notes are on the crystal's structure and ground state.", "The ground state's band edges weren't searched for again with spin–orbit coupling, so its gap with that may be too wide.", "In r²SCAN+rVV10, a gap as narrow as this crystal's is often half the real one, or less."]}, "run_times": {"this_property": ["Our DFT code, r²SCAN+rVV10 single point with Bader charges (30 atoms, 32 k-points, spin-polarised): 2.2 min on 16 vCPUs (Intel Xeon)."]}}